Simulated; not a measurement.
{"formula": "BaF2", "space_group": "Pnma", "property": "doping limits", "method": {"name": "r²SCAN supercells of the charged native defects, at one k-point, corrected for their size, and set against HSE06's band edges", "program": "VASP 6.6.1, with our DFT code for the band edges and the permittivity, and pydefect 0.10.1 for the correction", "known_error": "Where two crystals' limits differed by 0.75 eV or more, the one with the lower value had reached the higher measured carrier density in 26 of 26 p-type pairs, mostly against three oxides, and 36 of 47 n-type ones, and in wide gaps the limits can be too hopeful by 0.7 eV or more."}, "notes": ["The limits are from vacancies of Ba and F; interstitial Ba and F; the antisites F on Ba and Ba on F. Net charges are in brackets, with any spin. With its electrons paired, each is taken at its usual charges, or, if it has none, at growing charges of both signs, up to one that is too great for it, and beyond 4 only as far as its ions' full charges lead. Unpaired electrons are tried where one of those states has a level for them. A listed state needn't be the defect's stable one anywhere in the gap, and at a high charge may include carriers that the host traps beside it. The supercell has 48 atoms, and its images lie 10.4 Å apart. There, at one mean-value k-point, away from Γ, VASP relaxed 51 defect structures with PBEsol, and then, with r²SCAN, each defect's best at each charge that it held. A relaxation stops, often at its first step in the second functional, once it is predicted to gain under 4 meV more in the first or 8 meV in the second, and that gain is counted. One that runs out of steps may have up to 50 meV left. The size correction (after Kumagai and Oba) uses a static permittivity of 10.1 to 11.3 by axis.", "A limit is the Fermi level at which the first of these native defects costs nothing, and says nothing of whether a dopant dissolves or is shallow. The growth may be as rich in F as the element is at 0 K, and isn't limited by the hot gas.", "The remaining notes are on the crystal's structure and ground state.", "A real form can lie above another if it is made at high pressure or temperature. DFT can also misrank two forms, as r²SCAN puts rutile above anatase, and hcp Co above bcc.", "The gap of a halide in r²SCAN is typically 25 to 35% too narrow, by our tests."], "caution": "Some of these results are doubtful; see the notes after them.", "structure": {"cell": {"a": 6.692, "b": 4.042, "c": 7.929}, "sites": [["Ba", "4c", 0.2492, 0.25, 0.1161], ["F", "4c", 0.3578, 0.25, 0.4308], ["F", "4c", 0.4699, 0.25, 0.8305]], "relaxed_in": "r²SCAN", "starting_structure": "a calculated one from the Materials Project"}, "values": {"host_band_gap_eV": 9.12, "p_type_limit_above_valence_band_eV": 0.29, "n_type_limit_below_conduction_band_eV": 0.72, "growth_for_these_limits": "the best for each doping", "are_only_lower_bounds": true}, "ground_state": {"method": "r²SCAN", "program": "our DFT code", "energy_above_hull_meV_per_atom": 20, "magnetic_order": "none"}, "notes_on_the_results": {"notes": ["Aligned by the mean electrostatic potential, HSE06's valence-band top lies 1.03 eV below r²SCAN's, and its conduction-band bottom 0.34 eV above r²SCAN's, whose gap is 7.75 eV with the supercell's settings. The chemical potentials are bounded by the crystal's competing phases, calculated in our DFT code with r²SCAN at 0 K. Any lower form of its own formula is ignored.", "p-type limit: 0.29 eV, counted from the valence-band top into the gap. With the Fermi level there, the F vacancy (+) and interstitial F (+) cost nothing. This is in the growth that favours p-type doping most, with chemical potentials, counted from the elements at 0 K, of −12.07 eV for Ba and −0.21 eV for F.", "In that growth, with the Fermi level at the valence-band top, the formation energies, in the order in which the donors would pin it, are −0.29 eV for the F vacancy (+), −0.29 eV for interstitial F (+), 2.09 eV for Ba on F (3+), 8.85 eV for Ba on F (2+, spin 1/2) and 16.66 eV for Ba on F (+). For interstitial Ba (2+), a lower form of Ba on F (+) and a lower form of Ba on F (3+) there is only a rough estimate from PBEsol, by which each would pin the Fermi level later. Around the F vacancy (+), its 5 nearest Ba (at first 2.70 to 3.02 Å away) move about 0.2 Å outwards, and its 6 nearest F (at first 3.09 to 3.26 Å away) move about 0.15 Å inwards.", "n-type limit: 0.72 eV, counted from the conduction-band bottom into the gap. With the Fermi level there, the Ba vacancy (2−) costs nothing. This is in the growth that favours n-type doping most, with chemical potentials, counted from the elements at 0 K, of 0.00 eV for Ba and −6.25 eV for F, in equilibrium with elemental Ba.", "In that growth, with the Fermi level at the conduction-band bottom, the formation energies, in the order in which the acceptors would pin it, are −1.44 eV for the Ba vacancy (2−), −0.55 eV for the F vacancy (−), −1.20 eV for F on Ba (3−), −0.14 eV for interstitial F (−), 4.23 eV for Ba on F (3−), 4.39 eV for Ba on F (2−, spin 1/2), 4.83 eV for F on Ba (2−, spin 1/2), 5.51 eV for Ba on F (−), 7.21 eV for the Ba vacancy (−, spin 1/2) and 12.24 eV for F on Ba (−). For Ba on F (4−) there is only a rough estimate from PBEsol, by which it would pin the Fermi level later. Around the Ba vacancy (2−), its 9 nearest F (at first 2.60 to 3.02 Å away) move by up to 0.5 Å outwards.", "HSE06 often falls short in a gap this wide. DD-RSH-CAM, a hybrid whose exact exchange follows the crystal's screening in r²SCAN, puts the band edges 12.5 eV apart, by our DFT code and without spin–orbit coupling. With its edges in place of HSE06's, the same defects would give a p-type limit of 2.82 eV and an n-type limit of 1.62 eV. That can't be trusted across so large a difference, but the limits from HSE06 are probably too hopeful.", "The F vacancy (2+), interstitial F (2+) and F on Ba (+) are left out, since each doesn't hold that charge here, and takes electrons from the valence band or from distant atoms. Whether a defect holds a charge was tested only in PBEsol or r²SCAN, so a state that is left out might be held with the Fermi level between r²SCAN's band edge and HSE06's. The p-type limit lies beyond r²SCAN's own band edge, so such a state could pin the Fermi level sooner. A hole or an electron in a wide orbital that is made of a band's own states is taken to move with that band's edge from r²SCAN to HSE06. The formation energies above include that change, which is 1.03 eV for the Ba vacancy (−, spin 1/2).", "A self-trapped hole in the perfect crystal, which isn't counted here, costs nothing with the Fermi level 1.56 eV above the valence-band top, so by this method it pins the Fermi level there first.", "The remaining notes are on the crystal's structure and ground state.", "The crystal lies 20 meV per atom above another structure of this formula, a measured one (COD 9009004) in space group Fm-3m."]}, "run_times": {"this_property": ["Our DFT code, r²SCAN single point (12 atoms, 54 k-points): 9 s on 4 vCPUs (AMD EPYC).", "Our DFT code, HSE06 single point (12 atoms, 45 k-points): 27 s on 16 vCPUs (AMD EPYC).", "Our DFT code, r²SCAN single point with band energies (12 atoms, 108 k-points, bands at 4 k-points): 12 s on 4 vCPUs (AMD EPYC).", "Our DFT code, r²SCAN DFPT Γ-point phonons, permittivity and Born charges with their ground state (12 atoms, 54 k-points, further k-points of its own for the field's response): 25 s on 16 vCPUs (AMD EPYC).", "pydefect, finite-size charge corrections, 67 runs: 2 to 4 s each on 4 vCPUs, summing to 3.6 min.", "Our DFT code, r²SCAN DFPT permittivity and Born charges with their ground state (12 atoms, 54 k-points, further k-points of its own for the field's response): 8 s on 16 vCPUs (AMD EPYC).", "Our DFT code, RPA@r²SCAN dielectric matrix at one q-point with its ground state (12 atoms, 2 k-points, 895 empty bands, 150 eV screening cutoff): 12 s on 16 vCPUs (AMD EPYC).", "Our DFT code, DD-RSH-CAM single point (12 atoms, 45 k-points): 35 s on 16 vCPUs (AMD EPYC).", "Its runs, timed or not, include those on the perfect crystal, and any on an element, but not those behind its hull of competing phases."]}}